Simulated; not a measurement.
{"material": "amorphous SiO₂/largely crystalline HfO₂ with an oxide layer of 75% V and 25% W", "family": "dipole layers between amorphous silica and largely crystalline hafnia", "design": {"dopant": "W", "codopant": "V", "share": 75}, "added_cations_1e14_per_cm2": {"V": 5.44, "W": 1.81}, "method": "Learned potentials made this structure. NEP89 quenched the two films, and PET-MAD relaxed them, and then, with every mass set to 25 u, melted the middle of the stack at 5000 K, held it at 3200 K for 4.5 ps, cooled it to 1400 K in 9 ps and then to 100 K, and relaxed it. r²SCAN at 500 eV (PAW, Γ point, dipole correction) then relaxed it for up to 12 steps, towards 0.12 eV/Å. Atoms tagged 0 stayed where the potentials put them, and those tagged 2 moved as one body. The undoped stacks' and crystalline oxides' values were calculated beforehand in the DFT code, with the same PAW files. A threshold shift is the vacuum step of a blank, which is the same stack with a layer of HfO₂, less this stack's.", "check_against_measurements": "This method missed its check: for six elements, differences between mean shifts were 0.32 V off, where 0.25 was allowed and predicting no change gives 0.44. That supports a large change's direction, and not its size. The other quantities are unchecked. No measured shift was compared for V. No measured shift was compared for W.", "limits": "There is no silicon channel, gate metal or fixed charge, and the layer was put at the interface by hand. The potentials have no explicit long-range electrostatics. PET-MAD's energies favour large dipoles more than r²SCAN's do, so it probably exaggerates differences between layers. The slab's free faces can set its gap. The melt's height is fixed by an assumed volume for each oxide, which the added thickness mostly repeats.", "note": "This is one small glass. Its step scatters from glass to glass by 0.6 to 1.2 V, depending on the layer, so only the mean of many is a prediction. A state's shares are as the DFT code divides it among the atoms, and another division would give other shares.", "zero_of_the_shifts": "The blank only adds HfO₂ to HfO₂, which should shift nothing, yet its vacuum step lies 0.26 ± 0.05 V from that of the stack with no layer, for an unknown cause. So the zero of these shifts is unsure by about that much, and those from the blank were mostly more negative than the measured ones. This layer's mean shift is negative from the blank and positive from the stack with no layer, so the calculation doesn't show which way it moves a threshold.", "threshold_shift_of_all_cells_V": {"mean": -0.19, "standard_error": 0.072, "cells": 119, "mean_from_the_stack_with_no_layer": 0.081}, "r2SCAN": {"vacuum_step_hafnia_less_silica_eV": -0.737, "slab_gap_eV": 1.828, "highest_filled_state_shares": {"O": 0.95, "Si": 0.0, "Hf": 0.05, "V": 0.0, "W": 0.0}, "lowest_empty_state_shares": {"O": 0.26, "Si": 0.01, "Hf": 0.0, "V": 0.72, "W": 0.01}, "threshold_shift_V": -0.903, "largest_force_left_eV_per_angstrom": 0.112, "dopants": {"V": {"effective_coordination_number": 3.76, "oxygen_bond_angstrom": 1.73, "share_of_its_oxygens_on_Si": 0.2, "share_of_its_oxygens_on_Hf": 0.3}, "W": {"effective_coordination_number": 4.27, "oxygen_bond_angstrom": 1.811, "share_of_its_oxygens_on_Si": 0.2, "share_of_its_oxygens_on_Hf": 0.3}}, "Si_O_Si_bridges": 45, "oxygens_on_one_Si": 6, "O_O_bonds": 0}, "HSE06_on_that_structure": {"vacuum_step_hafnia_less_silica_eV": -0.777, "slab_gap_eV": 2.969}, "structure_from_the_learned_potentials": {"cell_angstrom": [10.5, 10.5, 30.0], "elements": "O O Si O Si O Si O O O O Si O Si O O Si O O O O O O Si O O O O Si O O O Si Si Si O O Si O O Si O Si O O Si Si O O Si O Si Si O Si Si O O O O O O O O O O O Si O O Si Si O O Hf Hf O O O Hf Hf O O O O Hf Hf O Hf O Hf Hf O O O O O O O Hf Hf O O O O O O O O O Hf Hf O O O Hf Hf O O Hf O Hf O O O O Hf O Hf Hf O Hf Hf O O O O O Hf O Hf O O O V O O O V W O V V O V V O O O O O O O O O O O W O O O O O", "tags": "00001100111011010101000000110000100001011011001110101111010001100100101011122122111212212221211121221111211112211212122221222111222112221212122111111111111111111111111111111", "positions_angstrom": [[2.664, 7.051, 7.418], [5.564, 3.476, 7.889], [6.219, 0.589, 6.919], [2.446, 10.055, 8.829], [4.32, 4.144, 12.368], [8.207, 10.343, 10.33], [6.163, 3.412, 6.389], [1.375, 8.033, 5.385], [6.776, 7.353, 17.153], [6.715, 6.806, 10.13], [1.39, 6.712, 17.332], [8.824, 4.387, 7.207], [5.144, 5.404, 11.785], [5.784, 2.331, 10.96], [7.292, 1.156, 8.031], [0.605, 5.677, 11.314], [5.41, 6.345, 5.895], [4.15, 6.999, 9.848], [6.736, 7.254, 5.586], [0.237, 10.282, 9.933], [0.376, 8.959, 7.636], [8.032, 5.595, 7.887], [9.531, 3.603, 8.447], [0.558, 3.048, 8.469], [3.46, 4.846, 8.468], [6.916, 9.828, 6.185], [1.699, 3.852, 14.964], [5.696, 0.817, 10.306], [0.179, 8.973, 6.038], [4.008, 6.889, 5.201], [3.392, 2.081, 8.489], [5.607, 4.732, 5.571], [1.211, 4.122, 11.38], [7.649, 8.38, 6.377], [3.836, 6.4, 8.345], [9.908, 4.815, 6.066], [5.872, 1.86, 5.922], [9.637, 10.0, 11.068], [5.21, 6.528, 7.494], [1.216, 7.825, 9.855], [0.328, 1.614, 13.054], [7.77, 8.082, 7.987], [5.322, 6.816, 11.006], [9.295, 6.688, 9.741], [9.162, 8.438, 5.739], [3.307, 0.58, 7.867], [7.884, 6.793, 8.974], [9.855, 8.43, 11.512], [0.434, 3.093, 12.388], [0.934, 4.253, 5.961], [2.768, 4.164, 11.865], [4.21, 3.451, 8.753], [7.256, 0.986, 9.684], [4.08, 2.694, 16.412], [1.091, 9.242, 9.044], [4.92, 8.276, 13.864], [0.987, 2.714, 5.339], [4.747, 3.374, 10.251], [1.383, 4.032, 7.49], [1.86, 5.415, 5.327], [4.829, 0.07, 7.615], [1.136, 3.312, 9.956], [7.364, 2.458, 10.484], [2.594, 0.757, 6.412], [7.766, 3.491, 6.407], [5.272, 2.76, 12.435], [0.278, 0.039, 5.532], [2.464, 6.873, 5.798], [5.26, 7.876, 12.286], [0.528, 1.597, 7.721], [0.008, 7.111, 10.699], [1.073, 1.298, 6.191], [10.01, 5.371, 19.22], [8.647, 2.345, 16.834], [0.705, 3.682, 19.442], [2.426, 8.754, 24.378], [0.955, 8.757, 22.985], [2.282, 0.05, 20.787], [8.926, 8.765, 22.777], [2.428, 1.752, 24.378], [8.79, 8.752, 20.708], [10.081, 10.494, 21.097], [4.739, 5.072, 19.142], [1.28, 0.005, 24.799], [0.002, 0.19, 17.262], [2.427, 5.25, 24.376], [10.343, 3.503, 23.262], [2.266, 3.32, 20.726], [7.68, 5.256, 24.362], [3.725, 7.003, 24.748], [5.09, 7.004, 23.272], [3.444, 1.694, 20.678], [3.723, 0.003, 24.753], [7.558, 3.526, 21.016], [2.336, 7.085, 20.955], [7.277, 1.87, 19.136], [8.926, 1.754, 22.78], [7.577, 10.35, 20.5], [0.958, 5.253, 22.979], [5.087, 0.004, 23.275], [3.437, 5.238, 20.691], [2.296, 1.369, 18.547], [4.852, 0.102, 21.078], [4.833, 6.882, 21.03], [3.672, 8.758, 22.792], [10.06, 8.706, 19.167], [2.11, 8.769, 19.081], [4.81, 3.49, 21.186], [4.174, 7.13, 14.78], [6.202, 8.755, 22.979], [5.091, 3.503, 23.272], [8.609, 5.343, 20.621], [10.024, 3.598, 21.126], [6.204, 1.752, 22.986], [10.057, 7.013, 21.162], [10.345, 7.004, 23.261], [3.528, 8.777, 20.615], [8.977, 7.008, 24.73], [6.534, 0.002, 24.797], [7.679, 8.756, 24.364], [8.93, 5.256, 22.777], [5.878, 6.797, 19.092], [1.28, 3.504, 24.799], [8.975, 0.007, 24.741], [3.676, 1.751, 22.792], [2.007, 5.283, 19.304], [0.767, 10.415, 19.281], [7.105, 9.787, 17.574], [7.681, 1.753, 24.368], [10.342, 0.007, 23.265], [3.724, 3.5, 24.748], [6.015, 0.161, 19.173], [8.709, 1.759, 20.625], [6.204, 5.256, 22.978], [6.535, 3.508, 24.793], [1.282, 7.002, 24.793], [7.532, 7.226, 20.361], [8.974, 3.506, 24.733], [0.936, 7.04, 19.464], [3.676, 5.25, 22.792], [6.12, 3.506, 19.598], [0.958, 1.755, 22.983], [6.536, 7.006, 24.792], [5.193, 8.778, 19.376], [10.281, 7.429, 14.948], [10.26, 1.794, 14.56], [9.887, 5.661, 15.816], [9.584, 7.041, 13.606], [0.905, 5.175, 16.242], [3.043, 7.256, 16.318], [1.508, 6.652, 14.973], [3.397, 1.232, 17.188], [3.323, 3.907, 15.385], [1.789, 0.855, 13.242], [2.237, 10.107, 14.455], [7.3, 8.685, 16.29], [10.265, 1.816, 19.334], [2.413, 0.826, 15.782], [4.763, 1.898, 19.114], [3.236, 5.196, 16.426], [7.213, 5.144, 19.082], [4.19, 7.224, 17.645], [8.211, 10.481, 15.42], [2.704, 8.953, 16.083], [6.202, 8.716, 14.781], [9.039, 8.156, 15.978], [3.731, 9.46, 13.765], [9.441, 1.046, 16.068], [4.531, 0.083, 17.377], [9.852, 0.582, 12.255], [0.836, 9.176, 14.437], [4.24, 4.346, 14.002], [0.76, 3.928, 17.347]]}, "structure_after_r2SCAN": {"cell_angstrom": [10.5, 10.5, 30.0], "elements": "O O Si O Si O Si O O O O Si O Si O O Si O O O O O O Si O O O O Si O O O Si Si Si O O Si O O Si O Si O O Si Si O O Si O Si Si O Si Si O O O O O O O O O O O Si O O Si Si O O Hf Hf O O O Hf Hf O O O O Hf Hf O Hf O Hf Hf O O O O O O O Hf Hf O O O O O O O O O Hf Hf O O O Hf Hf O O Hf O Hf O O O O Hf O Hf Hf O Hf Hf O O O O O Hf O Hf O O O V O O O V W O V V O V V O O O O O O O O O O O W O O O O O", "tags": "00001100111011010101000000110000100001011011001110101111010001100100101011122122111212212221211121221111211112211212122221222111222112221212122111111111111111111111111111111", "positions_angstrom": [[2.664, 7.051, 7.418], [5.564, 3.476, 7.889], [6.219, 0.589, 6.919], [2.446, 10.055, 8.829], [4.306, 4.15, 12.288], [8.14, 10.274, 10.25], [6.163, 3.412, 6.389], [1.375, 8.033, 5.385], [6.552, 7.4, 16.904], [6.702, 6.815, 10.103], [1.087, 6.746, 17.018], [8.824, 4.387, 7.207], [5.146, 5.398, 11.708], [5.768, 2.304, 10.964], [7.292, 1.156, 8.031], [0.616, 5.713, 11.27], [5.41, 6.345, 5.895], [4.122, 7.018, 9.822], [6.736, 7.254, 5.586], [0.198, 10.316, 9.885], [0.376, 8.959, 7.636], [8.032, 5.595, 7.887], [9.531, 3.603, 8.447], [0.558, 3.048, 8.469], [3.46, 4.846, 8.468], [6.916, 9.828, 6.185], [1.56, 3.883, 14.677], [5.654, 0.807, 10.284], [0.179, 8.973, 6.038], [4.008, 6.889, 5.201], [3.392, 2.081, 8.489], [5.607, 4.732, 5.571], [1.191, 4.159, 11.333], [7.649, 8.38, 6.377], [3.836, 6.4, 8.345], [9.908, 4.815, 6.066], [5.872, 1.86, 5.922], [9.576, 10.019, 10.995], [5.21, 6.528, 7.494], [1.213, 7.86, 9.853], [0.198, 1.681, 12.904], [7.77, 8.082, 7.987], [5.298, 6.818, 10.956], [9.29, 6.705, 9.732], [9.162, 8.438, 5.739], [3.307, 0.58, 7.867], [7.881, 6.795, 8.968], [9.844, 8.475, 11.464], [0.32, 3.171, 12.286], [0.934, 4.253, 5.961], [2.748, 4.162, 11.804], [4.21, 3.451, 8.753], [7.216, 0.962, 9.673], [3.861, 2.691, 16.165], [1.079, 9.267, 9.04], [4.68, 8.301, 13.709], [0.987, 2.714, 5.339], [4.754, 3.369, 10.247], [1.383, 4.032, 7.49], [1.86, 5.415, 5.327], [4.829, 0.07, 7.615], [1.162, 3.316, 9.929], [7.349, 2.415, 10.492], [2.594, 0.757, 6.412], [7.766, 3.491, 6.407], [5.23, 2.747, 12.423], [0.278, 0.039, 5.532], [2.464, 6.873, 5.798], [5.152, 7.892, 12.188], [0.528, 1.597, 7.721], [-0.0, 7.142, 10.684], [1.073, 1.298, 6.191], [9.696, 5.408, 18.887], [8.354, 2.364, 16.55], [0.395, 3.73, 19.137], [2.108, 8.814, 24.062], [0.638, 8.818, 22.669], [1.98, 0.092, 20.488], [8.608, 8.826, 22.461], [2.11, 1.813, 24.062], [8.478, 8.8, 20.402], [9.77, 10.544, 20.784], [4.431, 5.12, 18.843], [0.962, 0.066, 24.483], [-0.272, 0.206, 16.982], [2.109, 5.311, 24.06], [10.026, 3.564, 22.946], [1.949, 3.359, 20.408], [7.363, 5.316, 24.046], [3.407, 7.063, 24.432], [4.772, 7.065, 22.956], [3.135, 1.744, 20.372], [3.406, 0.064, 24.437], [7.245, 3.578, 20.701], [2.034, 7.141, 20.642], [6.967, 1.918, 18.837], [8.609, 1.815, 22.464], [7.276, 10.397, 20.187], [0.641, 5.313, 22.663], [4.77, 0.065, 22.959], [3.124, 5.279, 20.382], [1.999, 1.399, 18.256], [4.55, 0.178, 20.756], [4.522, 6.93, 20.718], [3.354, 8.819, 22.476], [9.749, 8.756, 18.858], [1.809, 8.811, 18.764], [4.494, 3.53, 20.864], [3.91, 7.142, 14.578], [5.884, 8.816, 22.663], [4.773, 3.564, 22.956], [8.308, 5.387, 20.303], [9.708, 3.657, 20.804], [5.886, 1.813, 22.67], [9.753, 7.061, 20.839], [10.028, 7.065, 22.945], [3.223, 8.826, 20.302], [8.659, 7.068, 24.414], [6.216, 0.063, 24.481], [7.361, 8.816, 24.048], [8.612, 5.317, 22.461], [5.582, 6.837, 18.824], [0.962, 3.565, 24.483], [8.658, 0.068, 24.424], [3.358, 1.812, 22.476], [1.686, 5.335, 19.012], [0.456, 10.453, 18.995], [6.865, 9.865, 17.295], [7.364, 1.814, 24.052], [10.024, 0.068, 22.949], [3.406, 3.56, 24.432], [5.711, 0.215, 18.88], [8.401, 1.809, 20.315], [5.886, 5.316, 22.662], [6.217, 3.568, 24.477], [0.965, 7.062, 24.477], [7.23, 7.267, 20.077], [8.657, 3.566, 24.417], [0.623, 7.09, 19.172], [3.358, 5.311, 22.476], [5.816, 3.557, 19.286], [0.64, 1.816, 22.667], [6.218, 7.067, 24.476], [4.929, 8.825, 19.108], [10.039, 7.395, 14.68], [10.109, 1.856, 14.396], [9.664, 5.623, 15.504], [9.337, 6.987, 13.344], [0.694, 5.157, 15.92], [2.753, 7.284, 16.101], [1.279, 6.651, 14.661], [3.135, 1.247, 16.948], [3.164, 3.954, 15.187], [1.633, 0.896, 13.028], [2.001, 10.106, 14.231], [7.077, 8.73, 16.052], [9.958, 1.865, 19.024], [2.138, 0.836, 15.552], [4.437, 1.947, 18.77], [2.965, 5.22, 16.245], [6.91, 5.192, 18.774], [3.91, 7.281, 17.413], [7.982, 10.488, 15.092], [2.45, 8.976, 15.813], [5.936, 8.784, 14.624], [8.805, 8.162, 15.676], [3.496, 9.466, 13.529], [9.172, 1.068, 15.799], [4.225, 0.051, 17.139], [9.698, 0.674, 12.115], [0.602, 9.184, 14.16], [4.2, 4.42, 13.911], [0.554, 3.925, 17.034]]}, "run_times": ["melt and quench of 2 cells with the learned potential PET-MAD, 64 runs (173 atoms): 3,516 to 6,441 s each on 4 vCPUs (AMD EPYC).", "r²SCAN relaxation, 128 runs (173 atoms): 107 to 1,546 s each on 16 vCPUs (AMD EPYC, Intel Xeon).", "HSE06 single point, 4 runs (173 atoms): 647 to 3,188 s each on 16 vCPUs (AMD EPYC, Intel Xeon)."]}